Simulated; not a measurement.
{"formula": "NaPbMgCl6", "space_group": "P-31c", "property": "band gap", "method": {"name": "HSE06, without phonons or spin–orbit coupling", "program": "dft", "known_error": "We have no test on such magnets, and in our tests on 44 magnetic insulators of 3d metals HSE06 missed the measured gap by 0.7 eV on average."}, "notes": ["The least direct gap is taken within one spin.", "Spin–orbit coupling, which is left out, may narrow or close this gap.", "In our tests on 186 insulators with lead, it took 0.3 eV off the gap in the median, and up to 1.4.", "HSE06's band edges were sought on its k-mesh, at points where the ground state's bands lie at or near their edges, and where its own levels pointed to a narrower gap. So a place that symmetry doesn't fix is usually taken from those bands, and is only rough.", "HSE06 with spin–orbit coupling isn't set up here for magnets.", "Coordinates of k are in the reciprocal axes of the conventional cell.", "The remaining notes are on the crystal's structure and ground state.", "r²SCAN+rVV10 can choose the wrong magnetic order, or give one to a crystal that really has none."], "caution": "The crystal's structure or ground state is in some doubt; see the notes after the results.", "structure": {"cell": {"a": 6.633, "c": 12.052}, "sites": [["Na", "2b", 0, 0, 0], ["Pb", "2c", "1/3", "2/3", 0.25], ["Mg", "2d", "2/3", "1/3", 0.25], ["Cl", "12i", 0.0242, 0.3641, 0.6284]], "relaxed_in": "r²SCAN+rVV10", "starting_structure": "a calculated one from the Alexandria database"}, "values": {"band_gap_eV": 0.73, "gap_type": "between opposite spins", "valence_top_at": "near k = (0.35, −0.09, 0.1)", "conduction_bottom_at": "Γ", "least_direct_gap_eV": 1.94, "least_direct_gap_at": "Γ", "band_gap_with_spin_orbit_eV": null, "sizes_of_the_largest_moments_within_atomic_spheres_μB": {"Pb": 0.2, "Cl": 0.11}}, "ground_state": {"method": "r²SCAN+rVV10", "program": "dft", "energy_above_hull_meV_per_atom": 65, "band_gap_eV": 0.22, "band_gap_with_spin_orbit_eV": 0.22, "magnetic_order": "ferromagnetic", "kind_of_order_is_decided_in_this_method": false}, "notes_on_the_results": {"notes": ["The valence top is in the majority spin, and the conduction bottom in the other.", "The remaining notes are on the crystal's structure and ground state.", "The magnetic order is undecided, since the lowest states are too close to rank with confidence.", "The gap depends on the order: in r²SCAN+rVV10 and on the same k-points, another state, with opposed spins and no net moment, has a gap that is 0.05 eV wider.", "By the formula's charges, its Pb has a partly filled s shell, so in the real crystal those ions may split into two valences, and have no moments. In our tests the lowest forms of BaBiO₃, SrBiO₃ and BiO₂ had two Bi sites and no moments."]}, "run_times": {"this_property": ["HSE06 single point with band energies, 2 runs (18 atoms, 32 k-points, bands at 3 k-points, spin-polarised): 80 s to 2.2 min each on 16 vCPUs (Intel Xeon)."]}}